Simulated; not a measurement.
{"property": "hyperfine couplings of a paramagnetic defect, as ESR and ENDOR would see them", "host": "silicon", "formula": "Si", "defect": "an interstitial Cr", "symbol": "Cr_i", "charge": 1, "spin_S": "5/2", "method": "Every coupling is calculated by DFT, and not measured, in the plane-wave PAW program VASP 6.6.1 (a patched build), with the tensors as in Szász, Hornos, Marsman and Gali (Phys. Rev. B 88, 075202). Each is under its method's name: the screened hybrid HSE06; DD-PBE0, an unscreened hybrid with a share of 1/ε∞ = 0.089 of exact exchange (with ε∞ from HSE06 in our DFT code); the meta-GGA r²SCAN; or the GGA PBEsol. With less exact exchange a trapped carrier tends to spread further. The cell has 216 sites, on r²SCAN's lattice from our DFT code, with the Γ point alone, a cutoff of 400 eV and the PAW files Cr_pv and Si_GW. The starting structure and the spin came from an earlier search over sites, shapes and spins, in r²SCAN and HSE06 in our DFT code. HSE06 relaxed it at that spin, aiming at forces under 0.05 eV/Å. Each method was then made self-consistent at that one structure and spin, from HSE06's orbitals. To show the one k-point's error, which is probably smaller in the hybrids, PBEsol was also run on a 2×2×2 Monkhorst–Pack mesh. The contact term includes VASP's perturbative term for the core's polarisation at Cr, which VASP finds with a GGA's potential in every method. It leaves out the frozen core's polarisation at Si. No zero-field splitting is given, since this method can't give one for spins on heavier atoms or on separate anions. The calculation is scalar-relativistic, with no spin–orbit coupling, and so has no g shift and no orbital term. It has no vibrations either. Nuclear spins, moments and abundances are from EasySpin's table, after Stone (IAEA INDC(NDS)-0658 and 0650).", "lab_check": "For transition-metal guests' own nuclei, the method missed its check against 28 measured couplings: HSE06's median error in a coupling's size was 39%, with 8 within 30%. DD-PBE0's was 39%, r²SCAN's 51% and PBEsol's 48%. Even the 16 d³ and d⁵ ions of V to Fe, which have little orbital moment, were all too small in size in HSE06, by 30 to 57%. The 5 d⁷ and d⁸ ions of Co, Ni and Cu, whose orbital term is left out, were all too large, by 15 to 216%. For nuclei other than transition-metal guests' own, the method passed its check against 73 measured couplings of 45 centres: HSE06's median error in a coupling's size was 7%, with 65 within 30%. DD-PBE0's was 7%, r²SCAN's 10% and PBEsol's 19%. HSE06's median error in 16 measured quadrupole couplings' sizes was 8%, and 58 of 71 centres had the point group of their source's model. Signs weren't checked, and many of the measured values were read from abstracts or from others' tables. Another 8 measured centres have no finished calculation. This centre was among the measured ones, and HSE06's error in size was -44% for the coupling of Cr that it puts at 17.8 MHz.", "known_error": "In tests in HSE06 on a few centres, the largest coupling of the atom with the most spin changed by up to 7% in a cell twice as large (5 centres, in SiC, AlN, Si₃N₄ and HfO₂), by up to 3% with a higher cutoff and finer grids (9 centres), and by under 1% when relaxed further (10). In the first two of those tests, weaker couplings changed by up to 11% and 6%. All of those were at the Γ point. For five more centres in smaller cells of InGaZnO₄, In₂O₃ and ZnO, three of them at a mean-value point, the higher cutoff and finer grids changed none by over 4%. In narrower gaps the spin reaches further, and the errors are larger: for Se⁺ in Si, in PBEsol, 512 sites on a mesh changed the nearest Si's coupling by about 20%, and a weaker one by over a factor of two. Each PAW file was tested on a few small radicals or free ions, against all-electron X2C in PySCF in the same functional, with the coupling's operator by our own code. Each isotope below has VASP's error in a for the worst test with s-like spin, and for the worst with pure p or d spin, whose a comes from polarisation alone, where there was such a test. Those errors are percentages of the all-electron HSE06 value, and a positive one lies on the side away from zero. With p or d spin, much of r²SCAN's and PBEsol's difference from HSE06 in a is this error in the core's treatment, so b and the atoms' spins compare the functionals more fairly. The field gradients weren't tested in that way. Quadrupole couplings of B, Zn, Ga, Ge and In may be somewhat off. Searching 61 defects again, with three times the random moves, found a lower state at 7 of their 183 stable charges (4%).", "definitions": "Couplings are for H = S·A·I, with the state's whole spin S, and include the sign of the isotope's magnetic moment. The isotropic part a is the contact term. The axial part b is half of the dipolar principal value of largest size, so an axial tensor has a + 2b along its axis and a − b across it. At g = 2, 28.0 MHz splits a line by 1 mT. Vzz is the electric field gradient's principal value of largest size, and η is |Vxx − Vyy|/|Vzz|. In the methods other than HSE06, b and Vzz are from the principal values whose axes lie nearest to HSE06's. An atom's spin is the net spin, in electrons, of all the space that is nearer to it than to any other atom, so a vacancy's is shared among its neighbours. The parts by angular momentum are those within its PAW sphere, which misses much of a diffuse orbital and can take in some of a neighbour's. Places are in Å from the defect's middle. They and the axes are in the Cartesian frame of the primitive cell below. A small v is a vacancy.", "notes": ["Spin lies in the d shell of Cr. Except in high-spin d⁵ and octahedral d³, the missing orbital term can change its couplings by up to a factor of three, or even their sign."], "structure_in_HSE06": {"in_words": "One Cr lies between the sites, with 10 Si at 2.47 to 2.76 Å.", "atoms_as_element_x_y_z_spin": ["Cr 0.00 0.00 0.00 3.96", "Si 1.43 -1.42 1.43 0.09", "Si -1.43 -1.43 -1.43 0.09", "Si 1.43 1.43 -1.43 0.09", "Si -1.43 1.43 1.43 0.09", "Si 0.00 -2.75 0.00 0.05", "Si 2.75 0.01 0.00 0.05", "Si 0.00 0.01 2.75 0.05", "Si 0.00 0.01 -2.75 0.05", "Si -2.75 0.00 0.00 0.05", "Si 0.00 2.76 0.00 0.05"]}, "spin_on_all_atoms_by_element": {"HSE06": {"Cr": 3.96, "Si": 1.03}, "DD-PBE0": {"Cr": 3.68, "Si": 1.32}, "r²SCAN": {"Cr": 3.73, "Si": 1.27}, "PBEsol": {"Cr": 3.28, "Si": 1.72}, "PBEsol on the mesh": {"Cr": 3.42, "Si": 1.58}}, "isotopes": {"⁵³Cr": {"I": "3/2", "γ/2π_MHz/T": -2.411, "Q_barn": -0.15, "natural_abundance_percent": 9.501, "tests_on_radicals": {"with pure d spin": {"all_electron_a_in_HSE06_MHz": 62.9, "VASP's_error_percent": {"HSE06": 1, "r²SCAN": 27, "PBEsol": 7}}}}, "²⁹Si": {"I": "1/2", "γ/2π_MHz/T": -8.465, "natural_abundance_percent": 4.6832, "tests_on_radicals": {"with s-like spin": {"all_electron_a_in_HSE06_MHz": -416, "VASP's_error_percent": {"HSE06": 1, "r²SCAN": -5, "PBEsol": 2}}, "with pure p spin": {"all_electron_a_in_HSE06_MHz": -145, "VASP's_error_percent": {"HSE06": 3, "r²SCAN": -15, "PBEsol": 8}}, "VASP's_error_in_b_in_HSE06_percent": -1}}}, "about_the_shells": "No symmetry was imposed on the runs. The approximate point group has those of the crystal's operations that keep the nearby atoms within 0.07 Å (0.2 Å in a flexible network, if its bonds match), and the main spins and their couplings within 15%, in HSE06 or on a mesh if one was run. Spins and tensors are averaged over it, since the supercell and its k-point often have less symmetry than the defect. Where they split like nuclei by more than that, the group found is too low. A shell is the nuclei of one element that lie about as far from the defect's middle and whose principal values match within about 5% of the largest, by symmetry or by chance. Its values are their mean, and its place, neighbours and axis are those of one of them. Only the defect's own atoms, those with the most spin and the most strongly coupled are given, and none that lies nearly as close to the defect's image in the next cell. The values are for one frozen structure, whose spin can be gathered on fewer atoms than ESR finds. A real centre that hops or tunnels between like distortions shows their average, and one on another of the host's sites may differ.", "approximate_point_group": "Td", "shells": [{"nucleus": "⁵³Cr", "count": 1, "role": "the defect's own and the one with the most spin in HSE06", "place_Å": "0.00 0.00 0.00", "neighbours": "10 Si at 2.47 to 2.76 Å", "spin_on_each_atom": {"HSE06": 3.964, "DD-PBE0": 3.682, "r²SCAN": 3.732, "PBEsol": 3.28, "PBEsol on the mesh": 3.423}, "spin_in_its_sphere_in_HSE06": {"s": 0.032, "p": 0.038, "d": 3.717}, "isotropic_a_MHz": {"HSE06": 17.8, "DD-PBE0": 15.3, "r²SCAN": 8.11, "PBEsol": 14.0, "PBEsol on the mesh": 14.1}, "core's_part_of_a_in_HSE06_MHz": 42.5, "axial_b_MHz": {"HSE06": 0.0, "DD-PBE0": 0.0, "r²SCAN": 0.0, "PBEsol": 0.0, "PBEsol on the mesh": 0.0}, "principal_values_in_HSE06_MHz": [17.8, 17.8, 17.8], "quadrupole_coupling_eQVzz/h_MHz": {"HSE06": 0.0, "DD-PBE0": 0.0, "r²SCAN": 0.0, "PBEsol": 0.0, "PBEsol on the mesh": 0.0}}, {"nucleus": "²⁹Si", "count": 4, "place_Å": "1.43 -1.42 1.43", "from_the_nearest_atom_with_the_most_spin_Å": 2.47, "neighbours": "4 Si at 2.33 to 2.42 Å and 1 Cr at 2.47 Å", "spin_on_each_atom": {"HSE06": 0.091, "DD-PBE0": 0.11, "r²SCAN": 0.108, "PBEsol": 0.129, "PBEsol on the mesh": 0.123}, "spin_in_its_sphere_in_HSE06": {"s": -0.004, "p": 0.017, "d": 0.009}, "isotropic_a_MHz": {"HSE06": 8.13, "DD-PBE0": 6.79, "r²SCAN": 6.55, "PBEsol": 4.3, "PBEsol on the mesh": 4.87}, "axial_b_MHz": {"HSE06": 0.69, "DD-PBE0": 0.94, "r²SCAN": 0.92, "PBEsol": 1.13, "PBEsol on the mesh": 1.0}, "principal_values_in_HSE06_MHz": [9.52, 7.44, 7.44], "axis_of_b_in_HSE06": "0.58 -0.58 0.58"}, {"nucleus": "²⁹Si", "count": 4, "place_Å": "2.77 -2.77 2.78", "from_the_nearest_atom_with_the_most_spin_Å": 4.8, "neighbours": "4 Si at 2.33 to 2.35 Å", "spin_on_each_atom": {"HSE06": 0.009, "DD-PBE0": 0.015, "r²SCAN": 0.011, "PBEsol": 0.023, "PBEsol on the mesh": 0.022}, "spin_in_its_sphere_in_HSE06": {"s": 0.002, "p": -0.001, "d": 0.002}, "isotropic_a_MHz": {"HSE06": -3.37, "DD-PBE0": -3.55, "r²SCAN": -3.69, "PBEsol": -3.35, "PBEsol on the mesh": -4.02}, "axial_b_MHz": {"HSE06": -0.21, "DD-PBE0": -0.34, "r²SCAN": -0.27, "PBEsol": -0.48, "PBEsol on the mesh": -0.41}, "principal_values_in_HSE06_MHz": [-3.8, -3.16, -3.16], "axis_of_b_in_HSE06": "0.58 -0.58 0.58"}, {"nucleus": "²⁹Si", "count": 6, "place_Å": "2.75 0.01 0.00", "from_the_nearest_atom_with_the_most_spin_Å": 2.75, "neighbours": "4 Si at 2.35 to 2.42 Å and 1 Cr at 2.75 Å", "spin_on_each_atom": {"HSE06": 0.053, "DD-PBE0": 0.064, "r²SCAN": 0.061, "PBEsol": 0.073, "PBEsol on the mesh": 0.07}, "spin_in_its_sphere_in_HSE06": {"s": -0.001, "p": 0.007, "d": 0.004}, "isotropic_a_MHz": {"HSE06": 1.26, "DD-PBE0": 1.51, "r²SCAN": 1.61, "PBEsol": 1.36, "PBEsol on the mesh": 0.81}, "axial_b_MHz": {"HSE06": -1.44, "DD-PBE0": -1.57, "r²SCAN": -1.65, "PBEsol": -1.65, "PBEsol on the mesh": -1.52}, "principal_values_in_HSE06_MHz": [2.91, 2.48, -1.62], "axis_of_b_in_HSE06": "0.00 0.71 -0.71"}, {"nucleus": "²⁹Si", "count": 12, "place_Å": "-4.09 -1.37 1.37", "from_the_nearest_atom_with_the_most_spin_Å": 4.53, "neighbours": "4 Si at 2.35 to 2.36 Å", "spin_on_each_atom": {"HSE06": 0.007, "DD-PBE0": 0.009, "r²SCAN": 0.008, "PBEsol": 0.011, "PBEsol on the mesh": 0.011}, "spin_in_its_sphere_in_HSE06": {"s": 0.001, "d": 0.001}, "isotropic_a_MHz": {"HSE06": -2.18, "DD-PBE0": -2.64, "r²SCAN": -2.73, "PBEsol": -3.14, "PBEsol on the mesh": -3.11}, "axial_b_MHz": {"HSE06": -0.2, "DD-PBE0": -0.2, "r²SCAN": -0.18, "PBEsol": -0.17, "PBEsol on the mesh": -0.18}, "principal_values_in_HSE06_MHz": [-2.57, -2.05, -1.92], "axis_of_b_in_HSE06": "0.81 0.42 -0.42"}, {"nucleus": "²⁹Si", "count": 12, "place_Å": "1.35 -4.10 4.10", "from_the_nearest_atom_with_the_most_spin_Å": 5.95, "neighbours": "4 Si at 2.35 to 2.36 Å", "spin_on_each_atom": {"HSE06": 0.005, "DD-PBE0": 0.007, "r²SCAN": 0.007, "PBEsol": 0.011, "PBEsol on the mesh": 0.008}, "spin_in_its_sphere_in_HSE06": {"s": 0.001, "p": 0.002}, "isotropic_a_MHz": {"HSE06": -1.12, "DD-PBE0": -1.45, "r²SCAN": -1.63, "PBEsol": -1.93, "PBEsol on the mesh": -1.94}, "axial_b_MHz": {"HSE06": -0.14, "DD-PBE0": -0.17, "r²SCAN": -0.18, "PBEsol": -0.21, "PBEsol on the mesh": -0.17}, "principal_values_in_HSE06_MHz": [-1.4, -1.0, -0.96], "axis_of_b_in_HSE06": "-0.30 -0.67 0.67"}, {"nucleus": "²⁹Si", "count": 24, "place_Å": "0.00 -5.44 -2.72", "from_the_nearest_atom_with_the_most_spin_Å": 6.09, "neighbours": "4 Si at 2.36 Å", "spin_on_each_atom": {"HSE06": 0.004, "DD-PBE0": 0.005, "r²SCAN": 0.005, "PBEsol": 0.007, "PBEsol on the mesh": 0.005}, "spin_in_its_sphere_in_HSE06": {"p": 0.001}, "isotropic_a_MHz": {"HSE06": -0.55, "DD-PBE0": -0.69, "r²SCAN": -0.79, "PBEsol": -0.98, "PBEsol on the mesh": -0.83}, "axial_b_MHz": {"HSE06": -0.12, "DD-PBE0": -0.14, "r²SCAN": -0.14, "PBEsol": -0.16, "PBEsol on the mesh": -0.16}, "principal_values_in_HSE06_MHz": [-0.78, -0.47, -0.39], "axis_of_b_in_HSE06": "0.39 0.78 0.49"}], "agreement_between_methods": {"about": "Each is against HSE06. The overlap is 1 − Σ|s − s′|/Σ(|s| + |s′|) over all atoms, and is 1 where their spins are the same. The counts and the mean are over the shells above that have a principal value of 5 MHz or more in HSE06, and the mean is of the changes' sizes, in the principal value whose axis lies nearest to that of HSE06's largest.", "DD-PBE0": {"overlap_of_the_atoms'_spins": 0.94, "shells_with_the_same_sign_of_a": "2 of 2", "same_strongest_shell": true, "mean_change_in_the_largest_principal_value_percent": 11}, "r²SCAN": {"overlap_of_the_atoms'_spins": 0.95, "shells_with_the_same_sign_of_a": "2 of 2", "same_strongest_shell": false, "mean_change_in_the_largest_principal_value_percent": 33}, "PBEsol": {"overlap_of_the_atoms'_spins": 0.86, "shells_with_the_same_sign_of_a": "2 of 2", "same_strongest_shell": true, "mean_change_in_the_largest_principal_value_percent": 26}}, "host_crystal": {"space_group": "Fd-3m", "primitive_cell_Å": ["0.0000 2.7221 -2.7221", "-2.7221 -2.7221 0.0000", "0.0000 2.7221 2.7221"], "supercell_matrix": [[-3, -6, -3], [-3, 0, 3], [-3, 0, -3]], "nearest_image_Å": 16.3}, "run_times": ["a rough start in PBEsol or PBEsol+U, an HSE06 relaxation, and the couplings in HSE06 and then in the three other methods, and in PBEsol on a mesh, in VASP (217 atoms): 7,636 s on 32 vCPUs (Intel Xeon)."]}